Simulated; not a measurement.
{"formula": "Bi", "space_group": "R-3m", "property": "the elastic constants, and the bulk, shear and Young's moduli", "method": {"name": "small strains, starting from the crystal as relaxed in r²SCAN", "program": "our DFT code", "run_in": "r²SCAN", "as_run": ["Our DFT code strained the relaxed crystal, in r²SCAN."], "by_quantity": ["bulk modulus: r²SCAN, Hill's mean"], "in_general": "The cell is strained slightly along each independent direction, its atoms are relaxed, and the elastic constants are read from the stresses, in the ground state's own method and magnetic order. The moduli are Hill's means for a dense polycrystal at 0 K. They say how a perfect crystal gives at first, and nothing of when it yields or breaks. Our DFT code, VASP or ABINIT gives the forces and stresses, and our own scripts fit the constants to them. Outside our DFT code they also relax the atoms, and they correct VASP's stress for its cutoff."}, "notes": ["Our DFT code strained the relaxed crystal, in r²SCAN."], "caution": "Some of these results are doubtful; see the notes after them.", "structure": {"cell": {"a": 4.531, "c": 12.421}, "sites": [["Bi", "6c", 0, 0, 0.2314]], "relaxed_in": "r²SCAN", "starting_structure": "a measured one from the Crystallography Open Database"}, "values": {"bulk_modulus_in_GPa": 29, "shear_modulus_in_GPa": 14, "Young's_modulus_in_GPa": 36}, "notes_on_the_results": {"notes": ["Elastic constants in GPa (atoms relaxed under strains of about 2%, x along a and y in the plane of a and b): C₁₁ = 72.3, C₁₂ = 24.0, C₁₃ = 19.9, C₃₃ = 25.3, C₄₄ = 11.7, C₁₄ = −7.9.", "A polycrystal, by Hill's mean: bulk modulus 28.7 GPa, shear modulus 13.9 GPa, Young's modulus 35.9 GPa, Poisson's ratio 0.29. The crystal is so anisotropic that the mean is only a rough guide, since Reuss's and Voigt's bounds put the bulk modulus between 24.4 and 33.0 GPa and the shear modulus between 11.2 and 16.6 GPa."]}, "run_times": {"this_calculation": ["Our DFT code, r²SCAN relaxation in a fixed cell for the elastic constants, 4 runs (2 atoms, 18×18×18 k-mesh, 4 steps): 60 to 94 s each on 16 vCPUs (Intel Xeon), summing to 5.0 min."]}}